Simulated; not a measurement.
{"formula": "Zr2NbGe6", "space_group": "C222", "property": "electric field gradients and quadrupole couplings", "method": {"name": "r²SCAN", "program": "dft", "known_error": "In our tests on 74 crystals, 83 quadrupole couplings of various elements lay typically 10% from the measured ones, and within 25% four times in five, though small ones can be far off."}, "notes": ["The gradients are for atoms at rest. Vzz is the tensor's principal value of largest size. A coupling is the size of eQVzz/h, for the isotope's tabulated quadrupole moment Q (Stone, IAEA, INDC(NDS)-0833, 2021). A site's number counts its element's sites in the structure's order."], "caution": "Some of these results are doubtful; see the notes after them.", "values": {"sites": {"Zr": {"Vzz_1e21_V_per_m2": 1.75, "asymmetry": 0.77, "isotope": "91Zr", "quadrupole_coupling_size_MHz": 7.43, "highest_NQR_line_MHz": 2.04}, "Nb": {"Vzz_1e21_V_per_m2": -3.3, "asymmetry": 0.01, "Vzz_axis": "along c", "isotope": "93Nb", "quadrupole_coupling_size_MHz": 25.5, "highest_NQR_line_MHz": 4.25}, "Ge1": {"Vzz_1e21_V_per_m2": -10.1, "asymmetry": 0.44, "isotope": "73Ge", "quadrupole_coupling_size_MHz": 48.0, "highest_NQR_line_MHz": 7.87}, "Ge2": {"Vzz_1e21_V_per_m2": -8.8, "asymmetry": 0.7, "isotope": "73Ge", "quadrupole_coupling_size_MHz": 41.7, "highest_NQR_line_MHz": 6.66}}}, "structure": {"cell": {"a": 5.079, "b": 8.847, "c": 6.97}, "sites": [["Zr", "4k", 0.25, 0.25, 0.6661], ["Nb", "2a", 0, 0, 0], ["Ge", "4g", 0, 0.3343, 0], ["Ge", "8l", 0.2439, 0.42, 0.3278]], "relaxed_in": "r²SCAN", "starting_structure": "a calculated one from the Alexandria database"}, "ground_state": {"method": "r²SCAN", "program": "dft", "energy_above_hull_meV_per_atom": 82, "magnetic_order": "none"}, "notes_on_the_results": {"notes": ["By Löwdin's projections, Nb's d orbitals hold 4.39 electrons, and dxy + dx²−y² − (dxz + dyz)/2 − dz² is −0.10, with z along the axis of Vzz. These counts move charge from anions to cations, so they compare only between sites with like neighbours, and to about 0.03 electron. A positive imbalance makes Vzz more positive, but uneven p orbitals, which aren't counted, often outweigh it.", "At Zr, Ge1 and Ge2, a coarser mesh of k-points may change the gradient by up to a quarter, or by 0.04 × 10²¹ V/m² where it is small."]}, "run_times": {"this_property": ["r²SCAN single point with electric field gradients, 2 runs (9 atoms): 22 s (1,521 k-points) and 29 s (2,560 k-points) on 16 vCPUs (AMD EPYC).", "r²SCAN single point (9 atoms, 600 k-points): 49 s on 4 vCPUs (AMD EPYC).", "Together these used 17 vCPU-minutes."]}}